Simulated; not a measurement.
{"formula": "SnTe", "space_group": "Fm-3m", "property": "the electronic permittivity and Born charges in a chosen functional, on the same structure", "method": {"name": "the electrons' response, starting from the crystal as relaxed in r²SCAN", "program": "our DFT code", "settings": {"functional": "hse06"}, "run_in": "HSE06", "as_run": ["Our DFT code calculated the response to a field by perturbation theory in HSE06, on the structure from r²SCAN."], "by_quantity": ["birefringence: HSE06, on the structure from r²SCAN, of the electrons alone, at long wavelengths; in size", "electronic permittivity: HSE06, on the structure from r²SCAN", "refractive index: HSE06, on the structure from r²SCAN, of the electrons alone, at long wavelengths"], "in_general": "Perturbation theory in the chosen functional, with no U, gives the electrons' response to a uniform field, with local fields and exchange and correlation. The structure and magnetic order stay the ground state's, so a difference between functionals is the electrons' alone. Against about 20 crystals' measurements, the mean permittivity in PBEsol was typically 10% high, in r²SCAN 4% high and in HSE06 2% off, more at narrow gaps. Our DFT code, or in a repeat VASP, gives the permittivity and the Born charges, and our own scripts impose the crystal's symmetry and the charges' sum rule, and take square roots for the indices."}, "notes": ["Our DFT code calculated the response to a field by perturbation theory in HSE06, on the structure from r²SCAN."], "values": {"electronic_permittivity_in_HSE06": 42.58, "refractive_index_in_HSE06": 6.525, "birefringence_in_HSE06": 0}, "structure": {"cell": {"a": 6.37}, "sites": [["Sn", "4a", 0, 0, 0], ["Te", "4b", 0.5, 0.5, 0.5]], "relaxed_in": "r²SCAN", "starting_structure": "a measured one from the Crystallography Open Database"}, "notes_on_the_results": {"notes": ["Electronic permittivity ε∞, with the ions held: 42.58. Well below the gap and above the vibrations, the mean gives a refractive index of 6.525.", "Born charges in e, as means over directions: Sn +7.44, Te −7.44."]}, "run_times": {"this_calculation": ["Our DFT code, HSE06 single point (2 atoms, 5×5×5 k-mesh): 4 s on 16 vCPUs (Intel Xeon).", "Our DFT code, HSE06 DFPT permittivity and Born charges with their ground state (2 atoms, 5×5×5 k-mesh, 12×12×12 non-uniform k-mesh for the field's response in a reduced basis, 3×3×3 k-mesh for the exact exchange in that response): 54 s on 16 vCPUs (Intel Xeon).", "Together these used 15 vCPU-minutes."]}}